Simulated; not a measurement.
{"formula": "Nd6Si4S17", "space_group": "P-1", "property": "band gap", "method": {"name": "HSE06, without phonons or spin–orbit coupling", "program": "our DFT code", "known_error": "In our tests on six semiconductors with 4f electrons in the core, HSE06's gap was narrower than the measured one, mostly an edge of absorption, by 0.35 eV on average and by up to 0.6."}, "notes": ["HSE06's band edges were sought on its k-mesh, at points where the ground state's bands lie at or near their edges, and where its own levels pointed to a narrower gap. So a place that symmetry doesn't fix is usually taken from those bands, and is only rough.", "Real 4f levels can lie within the gap, and absorb light below it.", "Coordinates of k are in the reciprocal axes of the conventional cell.", "The remaining notes are on the crystal's structure and ground state.", "Nd is calculated as trivalent, with its 4f electrons held in the core, so their moment and levels are left out. Its PAW file is pslibrary's, regenerated with an added f projector that was set by agreement with VASP."], "values": {"band_gap_eV": 3.43, "gap_type": "indirect", "valence_top_at": "near k = (−0.06, 0.3, 0.46)", "conduction_bottom_at": "near k = (0.2, −0.22, 0)", "least_direct_gap_eV": 3.47, "least_direct_gap_at": "near k = (0.19, −0.28, 0.03)"}, "structure": {"cell": {"a": 8.988, "b": 9.967, "c": 14.271, "alpha": 82, "beta": 87.27, "gamma": 89.18}, "sites": [["Nd", "2i", 0.0153, 0.2665, 0.4635], ["Nd", "2i", 0.0861, 0.5799, 0.1657], ["Nd", "2i", 0.1054, 0.8848, 0.8154], ["Nd", "2i", 0.3348, 0.9108, 0.3424], ["Nd", "2i", 0.366, 0.5624, 0.6766], ["Nd", "2i", 0.4486, 0.2381, 0.0018], ["Si", "2i", 0.232, 0.9388, 0.0992], ["Si", "2i", 0.2497, 0.0006, 0.5837], ["Si", "2i", 0.2497, 0.5597, 0.9229], ["Si", "2i", 0.278, 0.5565, 0.3931], ["S", "2i", 0.011, 0.8737, 0.1152], ["S", "2i", 0.0158, 0.9942, 0.6219], ["S", "2i", 0.0409, 0.6491, 0.9518], ["S", "2i", 0.0643, 0.6431, 0.72], ["S", "2i", 0.1102, 0.7007, 0.3439], ["S", "2i", 0.1851, 0.4794, 0.5303], ["S", "2i", 0.2494, 0.1144, 0.1682], ["S", "2i", 0.2553, 0.3838, 0.852], ["S", "2i", 0.2986, 0.8078, 0.5417], ["S", "2i", 0.3093, 0.4132, 0.2995], ["S", "2i", 0.3053, 0.1339, 0.4606], ["S", "2i", 0.3204, 0.9824, 0.9569], ["S", "2i", 0.3406, 0.5007, 0.0565], ["S", "2i", 0.3541, 0.032, 0.7069], ["S", "2i", 0.3693, 0.7826, 0.1661], ["S", "2i", 0.3806, 0.7121, 0.8386], ["S", "2i", 0.484, 0.653, 0.3985]], "relaxed_in": "r²SCAN", "starting_structure": "a calculated one from the Materials Project"}, "ground_state": {"method": "r²SCAN", "program": "our DFT code", "energy_above_hull_meV_per_atom": 9, "band_gap_eV": 2.83, "magnetic_order_without_4f_moments": "none"}, "notes_on_the_results": {"notes": ["At their nearest, the two edges' k-points lie 0.22 Å⁻¹ apart."]}, "run_times": {"this_property": ["Our DFT code, HSE06 single point with band energies (54 atoms, 4 k-points, bands at 10 k-points): 14 min on 32 vCPUs (AMD EPYC)."]}}